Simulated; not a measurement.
{"formula": "CdBeS2", "space_group": "Pna2_1", "property": "point defect", "of": {"defect": "F on S's site", "site": ["S", "4a", 0.0502, 0.596, 0.6592]}, "method": {"name": "r²SCAN supercell at one k-point, searched from several starting structures in PBEsol, corrected for its size, and set against HSE06's band edges", "program": "VASP 6.6.1, with our DFT code for the band edges and the permittivity, and pydefect 0.10.1 for the correction"}, "notes": ["Charges from +1 to −1 were calculated, in a supercell of 64 atoms whose images lie 11.8 Å apart. There, at one mean-value k-point, away from Γ, VASP relaxed twelve defect structures with PBEsol, and then, with r²SCAN, the best at each charge that the defect held. A relaxation stops, often at its first step in the second functional, once it is predicted to gain under 4 meV more in the first or 8 meV in the second, and that gain is counted. One that runs out of steps may have up to 50 meV left. The size correction (after Kumagai and Oba) uses a static permittivity of 8.5 to 9.1 by axis. Of two sites it is on the one that is lowest at a charge of +1, by 0.00 eV in PBEsol. Its other charges were started only there, and on another site its levels may differ.", "The remaining notes are on the crystal's structure and ground state.", "The gap in r²SCAN is typically 20 to 30% too narrow, by our tests."], "caution": "Some of these results are doubtful; see the notes after them.", "structure": {"cell": {"a": 6.443, "b": 7.657, "c": 6.196}, "sites": [["Cd", "4a", 0.0892, 0.1223, 0], ["Be", "4a", 0.0707, 0.6257, 0.0008], ["S", "4a", 0.0502, 0.596, 0.6592], ["S", "4a", 0.1111, 0.1543, 0.5927]], "relaxed_in": "r²SCAN", "starting_structure": "a calculated one from the Alexandria database"}, "values": {"host_band_gap_eV": 3.6, "stable_charges": [1, -1], "further_charges_may_be_stable": true, "transition_levels": [{"charges": "+1/-1", "above_valence_band_eV": 2.32, "below_conduction_band_eV": 1.28}], "formation_energy_with_fermi_level_at_valence_band_top_eV": {"+1": -0.25, "0": 2.12, "-1": 4.39}, "formation_energy_with_fermi_level_in_mid_gap_eV": 1.55, "growth_for_these_energies": {"favours_the_defect": "most", "chemical_potentials_from_elements_at_0_K_eV": {"F": -4.84, "S": -1.62}, "in_equilibrium_with": ["the phases into which the crystal would decompose, in its place", "elemental Cd", "solid BeS from the Materials Project", "solid CdS from the Materials Project", "solid BeF₂ from the Materials Project"]}, "capture_of_a_carrier": {"charge_before": -1, "captures": "hole", "zero_phonon_line_eV": 2.27, "relaxation_energy_eV": 0.59, "mean_phonon_energy_meV": 33, "huang_rhys_factor": 17.8, "classical_barrier_to_nonradiative_capture_eV": 1.22, "emission_peak_if_radiative_eV": 1.69, "emission_width_at_300_K_eV": 0.44}}, "ground_state": {"method": "r²SCAN", "program": "our DFT code", "energy_above_hull_meV_per_atom": 31, "magnetic_order": "none"}, "notes_on_the_results": {"notes": ["Aligned by the mean electrostatic potential, HSE06's valence-band top lies 0.41 eV below r²SCAN's, and its conduction-band bottom 0.13 eV above r²SCAN's, whose gap is 3.05 eV with the supercell's settings. Unless it is said below, a deep level stays put while those edges move, so its depth changes by that edge's shift.", "The level (+1/−1) takes more than one electron at once, but there the charge 0 lies 0.04 eV higher, so near that a negative U isn't shown.", "At a charge of +1, it has 2 Be at 1.67 Å, where S had 2 Be at 2.12 Å and 2 Cd at 2.53 Å (of which 2 Cd are now 3.26 to 3.51 Å away), and lies 0.6 Å off the site. At a charge of −1, it has 2 Be at 1.64 Å, where S had 2 Be at 2.12 Å and 2 Cd at 2.53 Å (of which 2 Cd are now 2.90 to 2.97 Å away), and lies 1.0 Å off the site.", "These energies put the crystal 31 meV per atom above its competing phases of other formulas, so it is taken as level with them, which narrows the chemical potentials' range or fixes them.", "At a charge of −1 the defect can capture a hole from the valence-band top, which frees 2.27 eV. The atoms then move, by 4.1 amu^½ Å in mass-weighted distance, and give 0.59 eV to phonons, so the emission peaks at 1.69 eV. Of that relaxation, 0.12 eV is the correction for the cell's size, mostly for the ions' polarisation beyond it. The motion and its forces are only those within the cell. By the forces that set off that motion, the phonons' mean energy is 33 meV, and so the Huang–Rhys factor is 18. That makes the band 0.33 eV wide at half its height in the cold, and 0.44 eV at 300 K. The two states' parabolas cross 1.2 eV up, which is the classical barrier to capture without light. Any error in HSE06's gap passes into these energies. This capture is at the level (0/−1), 2.27 eV above the valence-band top and 1.32 eV below the conduction-band bottom. That isn't among the levels above, since the state at a charge of 0 misses being stable by 0.04 eV where it comes nearest. In that state, with one unpaired electron and 47% of the atoms' spin on two Cd, it has 2 Be at 1.67 Å, where S had 2 Be at 2.12 Å and 2 Cd at 2.53 Å (of which 2 Cd are now 2.90 to 2.99 Å away), and lies 0.8 Å off the site. Stiff modes rule the phonons' mean energy, so the Huang–Rhys factor is a lower bound. In our tests in GaN, this method's emission peaks were 0.15 to 0.9 eV too low.", "F₂ is taken as no richer than at 1000 K and 1 bar, and all else is at 0 K. With the Fermi level less than 0.25 eV above the valence-band top its energy is below zero, so it would form until it had pushed the Fermi level back.", "Only the nearest neighbours are listed, so longer bonds may be left out. HSE06 often makes so wide a gap too narrow, by a few tenths of an eV or, in the widest, by over 2 eV, so levels may lie further from one edge or both than is given, and one just inside the true gap may be missed. The edges' error also passes into the formation energies of charged states, and of those with a shallow or localised carrier."], "on_the_method": {"known_error": "Twenty donors' levels were 0.15 eV from measured ones on average, but the seven deeper than 0.1 eV were 0.4 off and the worst 1.4; formation energies were 0.5 eV off for Schottky and Frenkel pairs, nearly all in halides, and a like calculation of neutral oxygen vacancies was 0.8 eV off."}}, "run_times": {"this_property": ["Our DFT code, r²SCAN single point (16 atoms, 36 k-points): 12 s on 4 vCPUs (AMD EPYC).", "Our DFT code, HSE06 single point (16 atoms, 3×3×3 k-mesh): 41 s on 16 vCPUs (AMD EPYC).", "Our DFT code, r²SCAN single point with band energies (16 atoms, 64 k-points, bands at 4 k-points): 17 s on 4 vCPUs (AMD EPYC).", "Our DFT code, r²SCAN DFPT Γ-point phonons, permittivity and Born charges with their ground state (16 atoms, 36 k-points, further k-points of its own for the field's response): 2.8 min on 4 vCPUs (Intel Xeon 6975P-C).", "pydefect, finite-size charge corrections, 12 runs: 2 to 3 s each on 4 vCPUs, summing to 25 s.", "Its runs, timed or not, include those on the perfect crystal, and any on an element, but not those behind its hull of competing phases."]}}